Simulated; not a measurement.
{"formula": "Mg2GeSiN4", "space_group": "Pmn2_1", "property": "piezoelectric response", "method": {"name": "r²SCAN, from the Berry phases and stresses of strained cells, the Born charges and the vibrations at Γ, at 0 K", "program": "dft", "known_error": "In our tests of r²SCAN on three crystals like wurtzite, d₃₃ was 2 to 20% from the measured one, and a soft crystal's coefficients, or those whose electrons' and atoms' parts largely cancel, can be much further off."}, "notes": ["The coefficients are the independent ones of one domain, in Voigt's notation, with x along a and y in the plane of a and b. e is for a held strain, and d for a free crystal.", "The remaining notes are on the crystal's structure and ground state.", "The gap in r²SCAN is typically 20 to 30% too narrow, by our tests."], "structure": {"cell": {"a": 6.137, "b": 5.701, "c": 5.083}, "sites": [["Mg", "4b", 0.2497, 0.1688, 0], ["Ge", "2a", 0, 0.3494, 0.4904], ["Si", "2a", 0, 0.657, 0.99], ["N", "2a", 0, 0.377, 0.1261], ["N", "2a", 0, 0.6393, 0.6487], ["N", "4b", 0.2395, 0.8121, 0.0858]], "relaxed_in": "r²SCAN", "starting_structure": "a calculated one from the Alexandria database"}, "values": {"largest_longitudinal_e_C_per_m2": 1.3, "largest_longitudinal_d_pC_per_N": 5.7, "largest_shear_d_pC_per_N": 7.9, "size_of_hydrostatic_d_pC_per_N": 0.4, "largest_longitudinal_g_mV_m_per_N": 62.5, "largest_thickness_coupling_k2_percent": 6.1, "largest_shear_thickness_coupling_k2_percent": 8.2, "largest_clamped_film_e31f_C_per_m2": 1.2, "largest_harvesting_figure_GPa": 16.8, "e_C_per_m2": {"e15": 0.45, "e24": 0.29, "e31": 0.48, "e32": 0.74, "e33": -1.3}, "d_pC_per_N": {"d15": 5.6, "d24": 2.6, "d31": 1.5, "d32": 3.9, "d33": -5.7}, "elastic_constants_GPa": {"C11": 370, "C12": 90.4, "C13": 72.4, "C22": 327, "C23": 113, "C33": 322, "C44": 109, "C55": 81.1, "C66": 52.3}}, "ground_state": {"method": "r²SCAN", "program": "dft", "energy_above_hull_meV_per_atom": 55, "magnetic_order": "none"}, "notes_on_the_results": {"notes": ["The longitudinal e is largest in size along c, at −1.30 C/m². Of that, +0.46 comes from the electrons with the atoms held, and −1.76 from the atoms' shifts.", "A plate's most nearly longitudinal thickness vibration has a coupling k² of up to 6.1%, with the plate's normal along c. Along it, the static permittivity with the cell held is 9.1, and the stiffness against stretching is 322 GPa. A shear thickness vibration's k² is up to 8.2%, with the normal along (x, y, z) = (0.00, 0.57, 0.82). Its motion is along (x, y, z) = (0.00, 0.83, −0.56), with an e of 0.84 C/m² in size and a stiffness at zero field of 106 GPa. The static permittivity along that normal is 8.5.", "In a film that its substrate holds in the plane, the transverse coefficient e₃₁,f, which is the charge on its faces for a stretch in the plane, is up to 1.20 C/m² in size, with the film's normal along c. With that normal, e₃₁,f is +1.20 C/m² for a stretch along (x, y, z) = (0.00, 1.00, 0.00), against +0.77 for one across that. Of the +1.20, −0.51 comes from the electrons with the atoms held, and +1.71 from the atoms' shifts. The harvesting figure e₃₁,f²/ε is up to 16.8 GPa, with the normal along c, where the film's relative permittivity is 9.7.", "In size, the largest longitudinal d is 5.7 pC/N, along c. The largest voltage coefficient g of a plate with electrodes on its faces, which is d over the free crystal's permittivity, both along its normal, is 62.5 mV m/N, along c. The largest shear coefficient of any cut is 7.9 pC/N in size, with the field along (x, y, z) = (0.00, 0.54, 0.84), and the shear in a plane that contains the field. The hydrostatic coefficient, which is the polarisation that an equal pressure on all sides gives, is 0.4 pC/N in size. For a field along the polar axis, in whichever sense gives the larger result, the least of the three principal strain coefficients is −3.9 pC/N."]}, "run_times": {"this_property": ["r²SCAN DFPT Γ-point phonons, permittivity and Born charges with their ground state (16 atoms, 54 k-points, further k-points of its own for the field's response): 78 s on 4 vCPUs (AMD EPYC 9R45).", "r²SCAN single point with Berry-phase polarisation, 7 runs (16 atoms, 100 k-points): 28 to 38 s each on 4 vCPUs (AMD EPYC), summing to 3.9 min.", "Together these used 21 vCPU-minutes."]}}